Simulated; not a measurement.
{"formula": "Y2GeO5", "space_group": "C2/c", "property": "large polarons", "method": {"name": "r²SCAN, by Fröhlich's model and Feynman's solution of it, from the band masses, the Born charges and the vibrations at Γ", "program": "dft", "known_error": "In our tests on six simple semiconductors and halides, the electrons' coupling lay within 20% of the value that follows from measurements in five (listed by Devreese, arXiv:cond-mat/0004497) and was half of it in CuCl (whose measured phonon we took from memory), and holes, edges of d or f bands and compounds of Pb, Bi or Po weren't tested."}, "notes": ["Masses are in electron masses, at the polar phonons' energy from each band edge, and α is the Fröhlich coupling. The model leaves out short-range forces, which can trap a carrier whatever its α.", "The remaining notes are on the crystal's structure and ground state.", "The gap in r²SCAN is typically 20 to 30% too narrow, by our tests."], "values": {"electron_frohlich_coupling": 2.1, "electron_polaron_binding_meV": 138, "electron_polaron_mass_m_e": 0.72, "hole_frohlich_coupling": null, "hole_polaron_binding_meV": null, "hole_polaron_mass_m_e": null, "mean_longitudinal_polar_phonon_meV": 64}, "structure": {"cell": {"a": 14.876, "b": 6.838, "c": 10.467, "beta": 121.89}, "sites": [["Y", "8f", 0.0351, 0.2422, 0.4649], ["Y", "8f", 0.1376, 0.1278, 0.8371], ["Ge", "8f", 0.1848, 0.4056, 0.3084], ["O", "8f", 0.0168, 0.0973, 0.8972], ["O", "8f", 0.0842, 0.4953, 0.1341], ["O", "8f", 0.1167, 0.2029, 0.3232], ["O", "8f", 0.1965, 0.1542, 0.6757], ["O", "8f", 0.2043, 0.4258, 0.9458]], "relaxed_in": "r²SCAN", "starting_structure": "a measured one from the Crystallography Open Database"}, "ground_state": {"method": "r²SCAN", "program": "dft", "energy_above_hull_meV_per_atom": 0, "magnetic_order": "none"}, "notes_on_the_results": {"notes": ["ε∞ is 3.46 and ε₀ is 11.6, and 1/ε∞ − 1/ε₀, as a mean over directions, is 0.202. The longitudinal polar modes that screen most lie between 30 and 104 meV. One mean stands for them only roughly.", "Electrons, at Γ: the conductivity mass is 0.48, and α uses ⟨√m⟩² = 0.48. Summed over the polar modes, α is 2.10, and with a mean phonon of 64 meV the length √(ħ/2mω) is 11.2 Å. The polaron is bound by 138 meV, and its mass is 0.72.", "Holes, at Γ: the conductivity mass is 2.8, and α uses ⟨√m⟩² = 5.1. Summed over the polar modes, α is 6.81, and with a mean phonon of 64 meV the length √(ħ/2mω) is 3.4 Å. The polaron is bound by 502 meV, and its mass is 550. With the band's anisotropy, the coupling is taken to add to the polaron's mass as α = 11.14 would in a round band. By direction and band, the masses run from about 0.94 to 52 or more, so one mass stands for them only roughly. The polaron's binding and mass are unsure, since so strongly coupled a carrier may well trap itself and hop, which a large polaron's model doesn't describe. None of these numbers for the holes counts as a value, since in r²SCAN another valley, or a flat stretch of the band, lies within 0.05 eV of their edge, and the model leaves that out."]}, "run_times": {"this_property": ["r²SCAN DFPT Γ-point phonons, permittivity and Born charges with their ground state (32 atoms, 24 k-points, 96-point k-mesh for the field's response in a reduced basis): 4.4 min on one H100 GPU.", "r²SCAN single point with band energies, 2 runs (32 atoms, 24 k-points): 10 s (bands at 16 k-points) and 18 s (bands at 105 k-points) on 16 vCPUs (AMD EPYC).", "r²SCAN single point with band energies (32 atoms, 24 k-points, bands at 5 k-points): 12 s on 4 vCPUs (AMD EPYC).", "Together these used 8.3 vCPU-minutes and 4.4 min of an H100."]}}